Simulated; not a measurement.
{"formula": "VRh4Zn2Ge", "space_group": "P4/mmm", "property": "a calculation that gave no result", "of": {"calculation": "magnetocrystalline anisotropy", "settings": {"functional": "r2SCAN", "self-consistent": false}}, "method": {"name": "magnetocrystalline anisotropy, for the crystal as relaxed in r²SCAN", "program": "dft"}, "notes": ["The remaining notes are on the crystal's structure and ground state.", "r²SCAN can give a metal moments that are too large, or that the real one lacks, and can choose the wrong order."], "structure": {"cell": {"a": 4.229, "c": 6.018}, "sites": [["V", "1a", 0, 0, 0], ["Rh", "4i", 0, 0.5, 0.2551], ["Zn", "1b", 0, 0, 0.5], ["Zn", "1c", 0.5, 0.5, 0], ["Ge", "1d", 0.5, 0.5, 0.5]], "relaxed_in": "r²SCAN", "starting_structure": "a calculated one from the Open Quantum Materials Database"}, "ground_state": {"method": "r²SCAN", "program": "dft", "energy_above_hull_meV_per_atom": 27, "magnetic_order": "antiferromagnetic"}, "notes_on_the_results": {"notes": ["The anisotropy is not settled, since the finest k-mesh gives K = −1.56 MJ/m³, but only to within about 1.55. Spin–orbit coupling is added to the collinear state by second variation. In r²SCAN the spin moments within atomic spheres are V ±1.42 μB. The finest k-mesh has 6,561 points, with 124 empty bands and a smearing of 0.1 eV."]}, "run_times": {"this_calculation": ["r²SCAN single point with force-theorem magnetic anisotropy, 3 runs (16 atoms, 243 k-points, spin-polarised): from 2.1 min to 7.3 min (6,561-point k-mesh for the non-self-consistent bands) on 16 vCPUs (Intel Xeon), summing to 13 min.", "pymatgen, Ewald sums of magnetic dipoles: 1 s on 4 vCPUs (Intel Xeon).", "Together these used 3.5 vCPU-hours."]}}